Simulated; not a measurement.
{"formula": "K6Si2O7", "space_group": "P2_1/c", "property": "point defect", "of": {"defect": "P on Si's site"}, "method": {"name": "DD-RSH-CAM supercell at one k-point, with the atoms held where r²SCAN left them after a search in PBEsol, and corrected for its size", "program": "VASP 6.6.1, with our DFT code for the band gap and the permittivities, and pydefect 0.10.1 for the correction", "known_error": "Seventeen donors' levels were 0.19 eV from measured ones on average, but the six deeper than 0.1 eV were 0.4 off and the worst 1.7."}, "notes": ["Charges from +1 to −1 were calculated, in a supercell of 60 atoms whose images lie 10.9 Å apart. There, at one mean-value k-point, away from Γ, VASP relaxed twelve defect structures with PBEsol, and then, with r²SCAN, the best at each charge that the defect held. A relaxation stops, often at its first step in the second functional, once it is predicted to gain under 4 meV more in the first or 8 meV in the second, and that gain is counted. One that runs out of steps may have up to 50 meV left. The size correction (after Kumagai and Oba) uses a static permittivity of 6.3 to 7.8 by axis.", "Only the nearest neighbours are listed, so longer bonds may be left out.", "In our tests on nine oxides of Zn, Cd or main-group metals, DD-RSH-CAM's gap was always wider than the measured one, by 0.7 eV on average. So this gap may be too wide, and levels may lie nearer one edge or both than is given.", "The remaining notes are on the crystal's structure and ground state.", "The gap in r²SCAN is typically 20 to 30% too narrow, by our tests."], "caution": "Some of these results are doubtful; see the notes after them.", "values": {"host_band_gap_eV": 7.94, "stable_charges": null, "transition_levels": [{"charges": "+1/-1", "above_valence_band_eV": null, "below_conduction_band_eV": null}]}, "structure": {"cell": {"a": 6.436, "b": 8.87, "c": 10.855, "beta": 124.88}, "sites": [["K", "4e", 0.1028, 0.2179, 0.2224], ["K", "4e", 0.2931, 0.5262, 0.0454], ["K", "4e", 0.4708, 0.149, 0.0857], ["Si", "4e", 0.174, 0.636, 0.6263], ["O", "2a", 0, 0, 0], ["O", "4e", 0.0054, 0.2147, 0.4346], ["O", "4e", 0.2391, 0.5818, 0.7878], ["O", "4e", 0.4279, 0.6589, 0.6287]], "relaxed_in": "r²SCAN", "starting_structure": "a measured one from the Crystallography Open Database"}, "ground_state": {"method": "r²SCAN", "program": "our DFT code", "energy_above_hull_meV_per_atom": 0, "magnetic_order": "none"}, "notes_on_the_results": {"notes": ["VASP then ran DD-RSH-CAM on two of the defect's structures and on the perfect cell, with the atoms held. Those are the states that were stable in r²SCAN or might become so, and the hybrid hasn't tested any other charge. The valence-band top is the perfect cell's highest level, moved by r²SCAN's step from its k-point to the true top, and the gap of 7.9 eV is DD-RSH-CAM's by our DFT code. DD-RSH-CAM's share of exact exchange falls from 100% at short range to 41% at long range, which is the inverse of the crystal's electronic permittivity, and is half way between at 0.4 Å.", "As the Fermi level rises through the gap, the defect's charge seems to go from +1 to −1. (+1/−1) isn't settled: at a charge of 0, the search for a trapped electron found only one that has at most a quarter of its orbital on any one atom, and whose depth this method can't give. Such a carrier can still be a small polaron that one atom shares with its neighbours. By r²SCAN or r²SCAN+rVV10, with the self-interaction taken out, most that we examined had over two thirds of their orbital on seven atoms. Whatever that state's energy, the charges +1 and −1 cross 6.82 eV above the valence-band top and 1.11 eV below the conduction-band bottom, so the donor level is at least that deep. The charge of −1 may not be stable at all, since the state at a charge of 0 may lie lower.", "Counting from the valence-band top, the study from r²SCAN's energies, in HSE06's gap of 5.3 eV, has (+1/−1) unsettled at 4.58 eV.", "At a charge of +1, it has 4 O at 1.53 to 1.58 Å, where Si had 4 O at 1.62 to 1.68 Å. At a charge of −1, it has 3 O at 1.61 Å, where Si had 4 O at 1.62 to 1.68 Å (of which 1 O is now 2.92 Å away), and lies 0.4 Å off the site, and 2 O atoms have moved 1.0 to 1.3 Å away from the defect's site.", "At a charge of −1, DD-RSH-CAM leaves a force of 1.3 eV/Å, net of any in the perfect cell, on an atom, so that state might gain up to some tenths of an eV by relaxing."]}, "run_times": {"this_property": ["Our DFT code, r²SCAN DFPT permittivity and Born charges with their ground state (30 atoms, 24 k-points, further k-points of its own for the field's response): 2.4 min on 4 vCPUs (Intel Xeon Platinum 8259CL).", "Our DFT code, RPA@r²SCAN dielectric matrix at one q-point with its ground state (30 atoms, 2 k-points, 2,121 empty bands, 100 eV screening cutoff): 1.8 min on 16 vCPUs (AMD EPYC).", "Our DFT code, DD-RSH-CAM single point (30 atoms, 12 k-points): 96 s on 16 vCPUs (Intel Xeon 6975P-C).", "Our DFT code, r²SCAN single point (30 atoms, 24 k-points): 13 s on 4 vCPUs (AMD EPYC).", "Our DFT code, HSE06 single point (30 atoms, 12 k-points): 91 s on 16 vCPUs (AMD EPYC).", "Our DFT code, r²SCAN single point with band energies (30 atoms, 40 k-points, bands at 4 k-points): 10 s on 16 vCPUs (AMD EPYC).", "Our DFT code, r²SCAN DFPT Γ-point phonons, permittivity and Born charges with their ground state (30 atoms, 24 k-points, further k-points of its own for the field's response): 84 s on 16 vCPUs (AMD EPYC).", "pydefect, finite-size charge corrections, 17 runs: 2 to 3 s each on 4 vCPUs, summing to 36 s.", "Its runs, timed or not, include those on the perfect crystal, and the semilocal search for the defect's structures."]}}